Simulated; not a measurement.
{"material": "amorphous Hf₄₈Sr₂₂Al₂₀Ba₁₀ oxide", "nominal_atomic_percent": {"Al": 7.75, "Ba": 3.88, "Hf": 18.6, "O": 61.24, "Sr": 8.53}, "how_its_cells_were_made": "The learned potential PET-MAD-S 1.6 cooled 6 melts of about 102 atoms (starting temperature 4400 to 4500 K) at 96 to 99 K/ps, with its pressure corrected to DFT's, to 45% of their starting temperature, and then to 300 K in a few ps. VASP, in r²SCAN+rVV10 without spin, then relaxed each glass's atoms and volume at 0 K. Springs kept the hot anions from pairing. So fast a quench leaves more disorder than a real glass has, and the composition may really crystallise or unmix.", "cell": "Number 1 of 6. One cell's values scatter about the glass's.", "atoms_in_the_cell": {"Al": 8, "Ba": 4, "Hf": 19, "O": 63, "Sr": 9}, "structure": {"method": "A learned potential's quench, last relaxed in r²SCAN+rVV10 by our DFT code.", "cubic_cell_side_angstrom": 11.593, "positions_angstrom": {"Al": [[9.82, 2.12, 1.13], [4.93, 11.51, 3.32], [1.6, 8.21, 6.1], [2.37, 11.36, 0.12], [7.66, 1.07, 2.72], [4.31, 4.86, 1.08], [11.4, 10.54, 6.85], [10.81, 11.5, 10.97]], "Ba": [[3.49, 10.79, 8.27], [4.93, 5.02, 4.8], [11.03, 7.81, 8.72], [6.55, 2.07, 6.2]], "Hf": [[6.83, 8.03, 9.83], [10.12, 10.65, 2.51], [4.43, 8.5, 4.52], [0.7, 8.56, 1.13], [10.32, 1.61, 4.52], [1.05, 1.59, 6.79], [2.0, 6.23, 2.87], [3.31, 3.34, 8.12], [4.08, 7.2, 8.04], [7.54, 10.14, 4.73], [1.25, 1.92, 10.36], [4.51, 1.7, 11.06], [0.6, 4.8, 5.49], [6.97, 3.96, 1.28], [8.12, 2.34, 9.71], [5.58, 4.92, 9.75], [8.67, 10.95, 8.32], [11.45, 4.19, 8.65], [8.84, 4.3, 3.89]], "O": [[10.8, 0.41, 6.06], [8.57, 7.12, 9.51], [1.62, 3.77, 9.86], [4.73, 8.55, 9.39], [7.37, 9.87, 9.33], [8.39, 5.23, 2.06], [10.9, 5.39, 7.12], [4.53, 3.23, 9.78], [8.89, 0.63, 1.49], [7.0, 3.69, 8.8], [6.45, 1.41, 10.66], [9.62, 3.63, 9.2], [1.23, 6.79, 5.06], [3.55, 0.95, 3.42], [7.33, 2.77, 2.97], [6.46, 8.51, 4.42], [2.79, 9.27, 5.35], [3.56, 5.44, 8.72], [2.2, 7.92, 7.73], [2.63, 4.78, 1.56], [6.27, 0.18, 2.19], [6.69, 8.42, 0.18], [0.18, 6.82, 2.22], [6.1, 6.48, 8.57], [8.96, 2.84, 5.31], [4.63, 7.28, 6.18], [8.77, 9.29, 3.25], [11.54, 9.37, 2.99], [10.11, 2.81, 2.73], [11.14, 1.62, 0.07], [0.21, 1.96, 8.57], [10.57, 5.15, 4.38], [2.1, 4.57, 4.13], [11.38, 5.6, 9.96], [4.45, 5.83, 11.24], [8.65, 0.27, 4.0], [7.96, 1.17, 8.04], [5.0, 3.19, 0.83], [11.58, 8.96, 6.12], [3.01, 1.43, 9.49], [8.29, 10.09, 6.5], [7.6, 5.33, 5.0], [4.35, 9.86, 3.0], [2.47, 1.54, 0.46], [4.81, 3.77, 6.98], [9.26, 0.31, 10.18], [6.99, 5.06, 11.17], [2.43, 7.52, 1.29], [2.0, 10.16, 1.26], [11.4, 0.47, 3.16], [4.06, 11.2, 11.18], [1.4, 11.21, 7.03], [1.46, 3.88, 7.17], [10.56, 10.22, 0.59], [0.98, 11.38, 10.53], [3.81, 7.0, 3.49], [0.39, 2.65, 5.11], [8.61, 3.01, 0.19], [3.0, 1.71, 6.9], [5.64, 5.27, 2.18], [0.55, 8.08, 10.9], [5.92, 11.35, 4.85], [10.54, 10.34, 8.35]], "Sr": [[9.4, 5.51, 11.21], [10.54, 7.62, 4.25], [8.27, 5.35, 7.5], [2.0, 6.01, 10.83], [7.3, 10.93, 0.02], [4.23, 8.87, 0.6], [1.89, 10.76, 3.68], [7.11, 7.3, 2.38], [1.93, 2.56, 2.72]]}}, "density": {"method": "The volume that VASP's r²SCAN+rVV10 gave after the learned potential's quench.", "known_error": "It was 4% from the measured density (root mean square) in 45 oxide glasses and dense films.", "g_per_cm3": 6.35}, "thermal_conductivity": {"method": "Calculated by the harmonic theory of Allen and Feldman, in r²SCAN+rVV10 without spin, by our plane-wave PAW DFT code. That relaxed the cell's atoms again at its volume, to 0.003 eV/Å, and found its force constants by perturbation theory, at 500 eV and Γ. They were interpolated to 4×4×4 wavevectors, with the long-ranged forces of the Born charges. A mode's diffusivity sums its couplings to the others by the heat flux, and we gave that sum's delta function a Gaussian's standard deviation of 1 meV, which is four spacings of the lower half of the modes. The modes have Bose–Einstein statistics, and the structure is frozen at every temperature. Anharmonicity, the long free paths of sound waves, any electrons' heat and a film's interfaces are left out.", "known_error": "It usually reads low, and it failed its check on films. For about 55 bulk oxide glasses at room temperature, it gave a median 0.8 of the measured value, and 0.65 to 1.1 for eight in ten. About a quarter of those were measured as diffusivities, which we multiplied by our own heat capacities. For 19 oxide and nitride films the median was 0.8 too, but that range was 0.5 to 1.6, and it predicted the changes between one laboratory's films no better than assuming none. In–Zn and In–Ga–Zn oxides read 0.45 to 0.75, and no oxide of Hf or Zr could be checked. Other temperatures are nearly unchecked, and the cold values can be much lower still, as Si₃N₄'s was at 100 K.", "at_300_k_w_per_m_k": 0.585, "along_x_y_and_z_at_300_k_w_per_m_k": [0.62, 0.568, 0.566], "by_temperature_w_per_m_k": {"100 K": 0.323, "150 K": 0.421, "200 K": 0.494, "250 K": 0.546, "300 K": 0.585, "400 K": 0.633, "500 K": 0.661, "600 K": 0.677}}, "dielectric_response": {"method": "Perturbation theory in r²SCAN+rVV10 by our DFT code, on a shifted 2×2×2 mesh, with the ions' part from the harmonic modes at Γ. One soft mode can dominate that part in a cell.", "known_error": "These weren't themselves checked against measurements. In 356 oxide cells both constants were a median 2% above those of a method in VASP, whose static constant erred by about 25% against measured oxides. That one was 1.6 to 1.8 times too high for five of nine films with much La or Zr, and only 0.4 to 0.6 of the four highest measured constants, those of Nb₂O₅, SrTa₂O₆, LaLuO₃ and a bismuth borate.", "electronic_dielectric_constant": 3.42, "static_dielectric_constant": 12.9, "mean_born_charges_e": {"Al": 2.66, "Ba": 2.78, "Hf": 4.43, "O": -2.21, "Sr": 2.5}}, "run_times": ["r²SCAN+rVV10 relaxation, perturbation theory with a field and Allen–Feldman sums in our DFT code (103 atoms): 899 s on 16 vCPUs (AMD EPYC)."]}